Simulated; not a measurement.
{"subject": "A step of wet etching: the Si–O bond of Si(CH₂OH)(OH)₂–OSiH₃, attacked in water by water, helped by H₃PO₄, with 3 further water molecules", "context": "The cluster is a free molecule that stands for one site of a low-k film or a silane's monolayer, with no lattice to hold it. The etchant is met in hot phosphoric acid. Clusters and etchants are crossed systematically, so this needn't be a workable etch, and one step's rate isn't a film's etch rate.", "cluster_smiles": "OC[Si:1](O)(O)[O:2][SiH3]", "etchant_smiles": "[OH2:3].OP(O)(O)=O", "numbered_atoms": "1 is the centre, 2 leaves it, and 3 or an atom like it attacks. Protons on N, O, S and halogens are free to move, so the names are of the starting forms.", "total_charge": 0, "method": {"search": "A learned potential (OrbMol-v2), with a correction for the solvent that we fitted to DFT, searched at random for the complexes, intermediates and saddles, with protons passing directly or by way of the other molecules. It kept only paths on which the named etchant breaks the named bond, though a water may bind the centre too, and which leave the cluster's other bonds whole. So an attack by another of the molecules, on another bond or on a capping group may be faster. Most of that search ran on a quicker network that we taught to copy the potential, which then refined the lowest. All structures are closed shells, so no path by way of radicals, or of the solid's own electrons and holes, was searched.", "structures_and_vibrations": "B3LYP-D4 in PySCF, in a C-PCM continuum of water with SMD's radii (but at least 2 Å for metals), then converged the lowest candidates, followed each saddle downhill to both its ends by relaxations in short steps, and gave the vibrations, by differences of its forces. Its basis is def2-SVP on H to F, and def2-TZVP on heavier atoms without the main groups' f functions, with diffuse functions on N, chalcogens and halogens. Every structure, vibration and energy here is from DFT or beyond. ", "energies": "Final energies are single points by PySCF, in the def2-TZVPD basis with density fitting, in SMD's continuum of water at 25 °C, with SMD18's radii for Br and I and at least 2 Å for each metal. Elements past Kr have def2's scalar-relativistic core potentials, and there is no other relativity, no spin–orbit coupling and no counterpoise correction. The second continuum is C-PCM, with 1.2 times the van der Waals radii (1.32 Å for H, and at least 2.4 Å for metals) and no surface tensions. The values in a vacuum are on the same structures. There most ions with two or more negative charges don't bind their last electrons, which only the basis holds in. CCSD(T) is a composite estimate of its basis limit in a vacuum, with ωB97M-V's solvation energy added: Hartree–Fock in quadruple zeta, MP2's correlation extrapolated from triple and quadruple zeta (both by PySCF), and Psi4's DLPNO-CCSD(T) less its local MP2 in triple zeta, with its normal cut-offs, but for a tight one on pairs and looser ones on triples. The bases are jun-cc-pV(n+d)Z for H, B to F and Al to Cl, cc-pwCVnZ for the d block, and aug-cc-pwCVnZ less its highest diffuse shell for the heavier p block, with core potentials from Cu on. The d block's outer cores and the heavier p block's d shells are correlated, and other cores are frozen. On 14 small reactions of ours, the local approximation was 0.014 eV (0.6% of their mean size) from canonical CCSD(T) on average, and at most 0.04 eV (3%), and bound every complex a little too weakly.", "charges_and_bond_orders": "Charges, Wiberg's bond orders (both in intrinsic atomic orbitals) and frontier levels are ωB97M-V's in SMD. Atoms are numbered by their lines in that point's own structure, and angles are in degrees.", "free_energies": "A free energy adds to each method's energy the zero-point and thermal terms of a rigid rotor and harmonic oscillator, with Grimme's free-rotor entropy for soft modes, at 1 mol/L. Each state is the lowest arrangement that was found for it, with no symmetry number or entropy of conformers, so values are for one bond. Changes of conformer and of hydrogen bonds, the moves of protons away from an intermediate's centre or within the reactants' and products' complexes, and a metal's uptake of water are all taken to be fast.", "barriers_and_rates": "The barrier is the largest rise in free energy along the path, from the separate reactants, their complex, or any intermediate that is reached before that rise's top. B3LYP-D4, with estimated thermal terms, judges which minima off the path are so reached. But where such a minimum seemed deep enough to raise the barrier, and its way in lay within about 30 kJ/mol of that top, ωB97M-V at 25 °C settles it for all methods. Every method's barrier is along the path that is lowest by ωB97M-V, which needn't be its own lowest. Rates are Eyring's, with no tunnelling or recrossing. The continuum is that of pure water at 25 °C at every temperature, which is a rough stand-in for a hot or concentrated bath, and its own entropy is counted in the energy. Bringing molecules together costs a gas's entropy here, so a barrier from the separate reactants probably grows too fast with temperature, by roughly 15 kJ/mol in 100 K, and these rates give no reliable activation energy."}, "known_errors": "These calculations missed their check against measurements, in every method. On 31 measured rates of molecules in water, ωB97M-V's barriers are 13 kJ/mol (17%) off on average, which is over a hundredfold in rate. It orders 49 of 53 clearly different pairs of molecules' rates rightly, but its differences are about as far off as the measured ones are large. Against 19 etch rates of Si, Ge and their compounds, each taken as one site's barrier, it's 27 kJ/mol (30%) off, and orders only 16 of 21 clear pairs rightly, so it doesn't predict selectivities. Its 22 activation energies are 30 kJ/mol (51%) too low on average. No molecule tested an oxidation, fluoride's attack on Si, or any bond of Si or Ge but Si–O, and nothing tested HfO₂, ZrO₂, a low-k film or any III–V compound but AlN. For Si–O bonds, ωB97M-V's barriers are 13 kJ/mol (19%) too high on average for four methylsiloxanes with H₃O⁺ and OH⁻, but 30 (30%) too low against six etch rates of silica. Water's own path also runs in such a bath, so a barrier above water's doesn't mean that this etchant slows the step. In our own tests, three new searches in place of the one, with an earlier and less thorough way of following them up, moved 102 barriers by 4 kJ/mol (6%) on average, 13 of them by over 10, and by at most 26. Converging and vibrating the structures again in a triple-zeta basis on every atom moved 21 smaller cases' barriers by 1.2 kJ/mol (1.4%) on average, and by at most 4. The forces leave out the grid's response. Adding it, on a finer grid, moved 34 structures' free energies by 0.3 kJ/mol on average (0.4% of a typical barrier), and by at most 3.", "separate_reactants": {"about": "The zero of every level is the cluster alone at 1 mol/L, and the etchant together with its waters at 1 mol/L, each in the continuum.", "cluster": {"centre": "Si3", "centre's_charge": 1.86, "centre's_neighbours": [{"atoms": "Si3–O6", "group": "O(Si), which leaves", "length_ang": 1.628, "bond_order": 0.73, "charge": -1.02, "hydrogen_bonds_accepted": 0}, {"atoms": "Si3–C2", "group": "CH₂(O)", "length_ang": 1.866, "bond_order": 0.75, "charge": -0.48, "angle_from_the_leaving_atom": 111}, {"atoms": "Si3–O4", "group": "OH", "length_ang": 1.646, "bond_order": 0.75, "charge": -0.91, "hydrogen_bonds_accepted": 0, "angle_from_the_leaving_atom": 104}, {"atoms": "Si3–O5", "group": "OH", "length_ang": 1.64, "bond_order": 0.77, "charge": -0.91, "hydrogen_bonds_accepted": 0, "angle_from_the_leaving_atom": 111}], "highest_filled_eV": -10.591, "lowest_empty_eV": 0.742}, "etchant_with_its_waters": {"molecules": "H₃PO₄ + 4 H₂O", "highest_filled_eV": -11.133}}, "mechanism": "associative: the centre takes a new group, and the bond breaks afterwards", "lowest_path_found": [{"point": "the reactants' complex", "molecules": "Si₂CH₈O₄ + H₃PO₄ + 4 H₂O", "free_energy_at_25_C_kJ_per_mol": {"ωB97M-V": 6.8, "PBE0-D3(BJ)": -2.6, "r²SCAN-D4": -5.0, "LC-ωPBE-D3(BJ)": 6.3, "ωB97M-V in C-PCM": 7.4}, "energy_without_thermal_terms_by_ωB97M-V_kJ_per_mol": -60.6, "centre": "Si3", "centre's_charge": 1.84, "centre's_neighbours": [{"atoms": "Si3–O6", "group": "O(Si), which leaves", "length_ang": 1.628, "bond_order": 0.73, "charge": -1.01, "hydrogen_bonds_accepted": 0}, {"atoms": "Si3–C2", "group": "CH₂(O)", "length_ang": 1.868, "bond_order": 0.75, "charge": -0.47, "angle_from_the_leaving_atom": 107}, {"atoms": "Si3–O4", "group": "OH", "length_ang": 1.63, "bond_order": 0.79, "charge": -0.93, "hydrogen_bonds_accepted": 0, "angle_from_the_leaving_atom": 112}, {"atoms": "Si3–O5", "group": "OH", "length_ang": 1.654, "bond_order": 0.73, "charge": -0.89, "hydrogen_bonds_accepted": 1, "angle_from_the_leaving_atom": 106}]}, {"point": "saddle 1", "what": "Between the two ends of its descents, Si3–O8 forms and H26 moves from O8 to O12.", "unstable_mode_per_cm": "288i", "that_mode_mostly_changes": ["O8–H26", "O12–H26"], "free_energy_at_25_C_kJ_per_mol": {"ωB97M-V": 69.0, "PBE0-D3(BJ)": 59.5, "r²SCAN-D4": 51.0, "LC-ωPBE-D3(BJ)": 63.0, "ωB97M-V in C-PCM": 75.6}, "energy_without_thermal_terms_by_ωB97M-V_kJ_per_mol": -3.8, "note": "By ωB97M-V, with the thermal terms, it lies under a neighbouring minimum, and so is no barrier from that side.", "centre": "Si3", "centre's_charge": 1.75, "centre's_neighbours": [{"atoms": "Si3–O6", "group": "O(Si), which leaves", "length_ang": 1.79, "bond_order": 0.51, "charge": -1.01, "hydrogen_bonds_accepted": 1}, {"atoms": "Si3–C2", "group": "CH₂(O)", "length_ang": 1.904, "bond_order": 0.73, "charge": -0.47, "angle_from_the_leaving_atom": 92}, {"atoms": "Si3–O4", "group": "OH", "length_ang": 1.675, "bond_order": 0.72, "charge": -0.9, "hydrogen_bonds_accepted": 0, "angle_from_the_leaving_atom": 91}, {"atoms": "Si3–O5", "group": "OH", "length_ang": 1.703, "bond_order": 0.65, "charge": -0.85, "hydrogen_bonds_accepted": 1, "angle_from_the_leaving_atom": 91}, {"atoms": "Si3–O8", "group": "OH", "length_ang": 1.841, "bond_order": 0.48, "charge": -0.82, "hydrogen_bonds_accepted": 1, "angle_from_the_leaving_atom": 177}], "other_changing_bonds": [{"atoms": "O8–H26", "length_ang": 1.321, "bond_order": 0.32}, {"atoms": "O12–H26", "length_ang": 1.119, "bond_order": 0.52}], "other_imaginary_modes_counted_as_real_per_cm": ["160i"]}, {"point": "intermediate 1", "what": "an adduct", "molecules": "Si₂CH₉O₅⁻ + H₃PO₄ + H₃O⁺ + 2 H₂O", "free_energy_at_25_C_kJ_per_mol": {"ωB97M-V": 71.4, "PBE0-D3(BJ)": 62.5, "r²SCAN-D4": 54.4, "LC-ωPBE-D3(BJ)": 65.9, "ωB97M-V in C-PCM": 77.4}, "energy_without_thermal_terms_by_ωB97M-V_kJ_per_mol": -4.7, "centre": "Si3", "centre's_charge": 1.75, "centre's_neighbours": [{"atoms": "Si3–O6", "group": "O(Si), which leaves", "length_ang": 1.8, "bond_order": 0.5, "charge": -1.01, "hydrogen_bonds_accepted": 1}, {"atoms": "Si3–C2", "group": "CH₂(O)", "length_ang": 1.906, "bond_order": 0.73, "charge": -0.47, "angle_from_the_leaving_atom": 92}, {"atoms": "Si3–O4", "group": "OH", "length_ang": 1.678, "bond_order": 0.71, "charge": -0.9, "hydrogen_bonds_accepted": 0, "angle_from_the_leaving_atom": 90}, {"atoms": "Si3–O5", "group": "OH", "length_ang": 1.707, "bond_order": 0.65, "charge": -0.84, "hydrogen_bonds_accepted": 1, "angle_from_the_leaving_atom": 90}, {"atoms": "Si3–O8", "group": "OH", "length_ang": 1.818, "bond_order": 0.5, "charge": -0.85, "hydrogen_bonds_accepted": 1, "angle_from_the_leaving_atom": 177}]}, {"point": "saddle 2", "what": "Between the two ends of its descents, Si3–O6 breaks and H28 moves from O11 to O6.", "unstable_mode_per_cm": "486i", "that_mode_mostly_changes": ["O6–H28", "O11–H28"], "free_energy_at_25_C_kJ_per_mol": {"ωB97M-V": 76.1, "PBE0-D3(BJ)": 66.0, "r²SCAN-D4": 59.4, "LC-ωPBE-D3(BJ)": 70.0, "ωB97M-V in C-PCM": 74.0}, "energy_without_thermal_terms_by_ωB97M-V_kJ_per_mol": 11.2, "centre": "Si3", "centre's_charge": 1.75, "centre's_neighbours": [{"atoms": "Si3–O6", "group": "O(Si), which leaves", "length_ang": 1.885, "bond_order": 0.41, "charge": -0.93, "hydrogen_bonds_accepted": 1}, {"atoms": "Si3–C2", "group": "CH₂(O)", "length_ang": 1.9, "bond_order": 0.73, "charge": -0.47, "angle_from_the_leaving_atom": 87}, {"atoms": "Si3–O4", "group": "OH", "length_ang": 1.681, "bond_order": 0.7, "charge": -0.9, "hydrogen_bonds_accepted": 0, "angle_from_the_leaving_atom": 85}, {"atoms": "Si3–O5", "group": "OH", "length_ang": 1.752, "bond_order": 0.6, "charge": -0.93, "hydrogen_bonds_accepted": 1, "angle_from_the_leaving_atom": 178}, {"atoms": "Si3–O8", "group": "OH", "length_ang": 1.696, "bond_order": 0.66, "charge": -0.85, "hydrogen_bonds_accepted": 1, "angle_from_the_leaving_atom": 87}], "other_changing_bonds": [{"atoms": "O6–H28", "length_ang": 1.263, "bond_order": 0.35}, {"atoms": "O11–H28", "length_ang": 1.153, "bond_order": 0.47}]}, {"point": "the products' complex", "molecules": "SiCH₆O₄ + H₃PO₄ + SiH₄O + 3 H₂O", "free_energy_at_25_C_kJ_per_mol": {"ωB97M-V": 24.5, "PBE0-D3(BJ)": 13.1, "r²SCAN-D4": 12.0, "LC-ωPBE-D3(BJ)": 22.3, "ωB97M-V in C-PCM": 20.2}, "energy_without_thermal_terms_by_ωB97M-V_kJ_per_mol": -41.1, "centre": "Si3", "centre's_charge": 1.82, "centre's_neighbours": [{"atoms": "Si3–O6", "group": "OH(Si), which leaves", "length_ang": 4.008, "bond_order": 0, "charge": -0.9, "hydrogen_bonds_accepted": 1}, {"atoms": "Si3–C2", "group": "CH₂(O)", "length_ang": 1.877, "bond_order": 0.76, "charge": -0.49}, {"atoms": "Si3–O4", "group": "OH", "length_ang": 1.636, "bond_order": 0.77, "charge": -0.93, "hydrogen_bonds_accepted": 0}, {"atoms": "Si3–O5", "group": "OH", "length_ang": 1.642, "bond_order": 0.76, "charge": -0.91, "hydrogen_bonds_accepted": 0}, {"atoms": "Si3–O8", "group": "OH", "length_ang": 1.652, "bond_order": 0.72, "charge": -0.89, "hydrogen_bonds_accepted": 1}]}], "barrier": {"at_25_C_kJ_per_mol": {"ωB97M-V": 76.1, "PBE0-D3(BJ)": 68.6, "r²SCAN-D4": 64.4, "LC-ωPBE-D3(BJ)": 70.0, "ωB97M-V in C-PCM": 77.4}, "range_over_the_methods_kJ_per_mol": 13.0, "that_range_as_percent_of_ωB97M-V's_barrier": 17, "by_ωB97M-V_it_runs": "from the separate reactants to saddle 2", "its_parts_by_ωB97M-V_kJ_per_mol": {"energy_in_a_vacuum": -26.3, "the_continuum": 37.5, "zero_point_energy": 1.7, "thermal_enthalpy": -6.3, "minus_T_times_entropy": 69.5}, "the_same_rise_by_the_structures'_B3LYP-D4_kJ_per_mol": 75.4}, "rates": [{"celsius": 25, "barrier_by_ωB97M-V_kJ_per_mol": 76.1, "log10_of_the_rate_per_second_with_1_mol_per_L_of_etchant": {"ωB97M-V": -0.5, "PBE0-D3(BJ)": 0.8, "r²SCAN-D4": 1.5, "LC-ωPBE-D3(BJ)": 0.5, "ωB97M-V in C-PCM": -0.8}, "log10_of_the_dilute_rate_constant_from_the_separate_reactants_by_ωB97M-V_L_per_mol_s": -0.5}, {"celsius": 80, "barrier_by_ωB97M-V_kJ_per_mol": 89.0, "log10_of_the_rate_per_second_with_1_mol_per_L_of_etchant": {"ωB97M-V": -0.3, "PBE0-D3(BJ)": 1.2, "r²SCAN-D4": 2.2, "LC-ωPBE-D3(BJ)": 0.6, "ωB97M-V in C-PCM": -0.5}}, {"celsius": 160, "barrier_by_ωB97M-V_kJ_per_mol": 107.7, "log10_of_the_rate_per_second_with_1_mol_per_L_of_etchant": {"ωB97M-V": 0.0, "PBE0-D3(BJ)": 1.2, "r²SCAN-D4": 2.0, "LC-ωPBE-D3(BJ)": 0.7, "ωB97M-V in C-PCM": -0.1}}], "another_path": {"mechanism": "associative: the centre takes a new group, and the bond breaks afterwards", "points": ["the reactants' complex", "saddle 1", "intermediate 1", {"point": "saddle 3", "what": "Between the two ends of its descents, H28 moves from O11 to O6.", "unstable_mode_per_cm": "628i", "that_mode_mostly_changes": ["O6–H28", "O11–H28"], "free_energy_at_25_C_kJ_per_mol": {"ωB97M-V": 75.8, "PBE0-D3(BJ)": 65.7, "r²SCAN-D4": 58.6, "LC-ωPBE-D3(BJ)": 69.5, "ωB97M-V in C-PCM": 73.3}, "energy_without_thermal_terms_by_ωB97M-V_kJ_per_mol": 7.1, "centre": "Si3", "centre's_charge": 1.75, "centre's_neighbours": [{"atoms": "Si3–O6", "group": "O(Si), which leaves", "length_ang": 1.881, "bond_order": 0.41, "charge": -0.92, "hydrogen_bonds_accepted": 1}, {"atoms": "Si3–C2", "group": "CH₂(O)", "length_ang": 1.897, "bond_order": 0.74, "charge": -0.47, "angle_from_the_leaving_atom": 87}, {"atoms": "Si3–O4", "group": "OH", "length_ang": 1.671, "bond_order": 0.72, "charge": -0.89, "hydrogen_bonds_accepted": 0, "angle_from_the_leaving_atom": 87}, {"atoms": "Si3–O5", "group": "OH", "length_ang": 1.769, "bond_order": 0.57, "charge": -0.88, "hydrogen_bonds_accepted": 2, "angle_from_the_leaving_atom": 176}, {"atoms": "Si3–O8", "group": "OH", "length_ang": 1.703, "bond_order": 0.66, "charge": -0.85, "hydrogen_bonds_accepted": 1, "angle_from_the_leaving_atom": 85}], "other_changing_bonds": [{"atoms": "O6–H28", "length_ang": 1.215, "bond_order": 0.4}, {"atoms": "O11–H28", "length_ang": 1.194, "bond_order": 0.43}]}, {"point": "intermediate 2", "what": "an adduct", "molecules": "Si₂CH₁₀O₅ + H₂PO₄⁻ + H₃O⁺ + 2 H₂O", "free_energy_at_25_C_kJ_per_mol": {"ωB97M-V": 73.4, "PBE0-D3(BJ)": 66.6, "r²SCAN-D4": 62.7, "LC-ωPBE-D3(BJ)": 70.1, "ωB97M-V in C-PCM": 73.2}, "energy_without_thermal_terms_by_ωB97M-V_kJ_per_mol": -1.5, "centre": "Si3", "centre's_charge": 1.77, "centre's_neighbours": [{"atoms": "Si3–O6", "group": "OH(Si), which leaves", "length_ang": 2.055, "bond_order": 0.29, "charge": -0.85, "hydrogen_bonds_accepted": 0}, {"atoms": "Si3–C2", "group": "CH₂(O)", "length_ang": 1.888, "bond_order": 0.75, "charge": -0.46, "angle_from_the_leaving_atom": 84}, {"atoms": "Si3–O4", "group": "OH", "length_ang": 1.667, "bond_order": 0.72, "charge": -0.89, "hydrogen_bonds_accepted": 0, "angle_from_the_leaving_atom": 80}, {"atoms": "Si3–O5", "group": "OH", "length_ang": 1.711, "bond_order": 0.65, "charge": -0.92, "hydrogen_bonds_accepted": 0, "angle_from_the_leaving_atom": 177}, {"atoms": "Si3–O8", "group": "OH", "length_ang": 1.687, "bond_order": 0.67, "charge": -0.86, "hydrogen_bonds_accepted": 1, "angle_from_the_leaving_atom": 84}]}, {"point": "saddle 4", "what": "Between the two ends of its descents, Si3–O6 breaks.", "unstable_mode_per_cm": "114i", "that_mode_mostly_changes": ["Si3–O6"], "free_energy_at_25_C_kJ_per_mol": {"ωB97M-V": 78.0, "PBE0-D3(BJ)": 74.3, "r²SCAN-D4": 69.7, "LC-ωPBE-D3(BJ)": 77.3, "ωB97M-V in C-PCM": 80.3}, "energy_without_thermal_terms_by_ωB97M-V_kJ_per_mol": 7.3, "centre": "Si3", "centre's_charge": 1.78, "centre's_neighbours": [{"atoms": "Si3–O6", "group": "OH(Si), which leaves", "length_ang": 2.332, "bond_order": 0.18, "charge": -0.88, "hydrogen_bonds_accepted": 0}, {"atoms": "Si3–C2", "group": "CH₂(O)", "length_ang": 1.881, "bond_order": 0.77, "charge": -0.46, "angle_from_the_leaving_atom": 78}, {"atoms": "Si3–O4", "group": "OH", "length_ang": 1.649, "bond_order": 0.75, "charge": -0.89, "hydrogen_bonds_accepted": 0, "angle_from_the_leaving_atom": 79}, {"atoms": "Si3–O5", "group": "OH", "length_ang": 1.696, "bond_order": 0.67, "charge": -0.88, "hydrogen_bonds_accepted": 1, "angle_from_the_leaving_atom": 175}, {"atoms": "Si3–O8", "group": "OH", "length_ang": 1.672, "bond_order": 0.69, "charge": -0.85, "hydrogen_bonds_accepted": 1, "angle_from_the_leaving_atom": 80}]}, "the products' complex"], "barrier_at_25_C_kJ_per_mol": {"ωB97M-V": 78.0, "PBE0-D3(BJ)": 76.9, "r²SCAN-D4": 74.6, "LC-ωPBE-D3(BJ)": 77.3, "ωB97M-V in C-PCM": 80.3}}, "net_reaction": {"about": "That bond's reaction with the neutral reagent, between separate molecules in the continuum with no explicit water, each at 1 mol/L but for water, which is pure. Against eight measured equilibria, ωB97M-V's net reactions are 28 kJ/mol (109%) too favourable for the four in which HF replaces a borate's OH, and 6 (47%) off on average for the rest.", "smiles": "O + OC[Si](O)(O)O[SiH3] >> OC[Si](O)(O)O + O[SiH3]", "free_energy_at_25_C_kJ_per_mol": {"ωB97M-V": 6.1, "PBE0-D3(BJ)": 6.2, "r²SCAN-D4": 5.3, "LC-ωPBE-D3(BJ)": 8.1, "CCSD(T)": 8.3, "ωB97M-V in C-PCM": 6.9}, "energy_without_thermal_terms_by_ωB97M-V_kJ_per_mol": 20.7}, "other_saddles_or_held_points": {"about": "These are the structures' own B3LYP-D4 energies, with no thermal terms, above the reactants' complex. None is on the paths above.", "list": [{"between": ["the reactants' complex", "an adduct"], "is_a_saddle": true, "energy_kJ_per_mol": 65.0, "changing_bonds_ang": ["Si–O 2.37"]}, {"between": ["an adduct", "an adduct"], "is_a_saddle": true, "energy_kJ_per_mol": 89.2, "changing_bonds_ang": ["O–H 1.18", "O–H 1.23"]}, {"between": ["the products' complex", "an adduct"], "is_a_saddle": true, "energy_kJ_per_mol": 89.8, "changing_bonds_ang": ["Si–O 2.05", "O–H 1.22", "O–H 1.20"]}, {"between": ["the reactants' complex", "intermediate 2"], "is_a_saddle": true, "energy_kJ_per_mol": 90.4, "changing_bonds_ang": ["Si–O 1.82", "O–H 1.06", "O–H 1.22", "O–H 1.19", "O–H 1.45"]}]}, "starts_in_the_search": 8922, "doubts": ["Some of these results are doubtful; see the notes after them."], "series": ["Si(OH)₂R–OSiH₃, in which what changes is the group R on the centre", "Si(CH₂OH)(OH)₂–OSiH₃ with each etchant"], "structures_ang": {"the separate cluster": ["O 1.748 0.799 -0.724", "C 0.901 -0.192 -1.325", "Si -0.795 -0.080 -0.555", "O -1.547 1.357 -0.837", "O -1.642 -1.340 -1.175", "O -0.704 -0.168 1.068", "Si 0.204 -0.033 2.435", "H 2.637 0.722 -1.101", "H 0.828 -0.044 -2.419", "H 1.306 -1.209 -1.166", "H -1.741 1.604 -1.755", "H -2.590 -1.424 -0.987", "H -0.616 -0.513 3.571", "H 1.427 -0.863 2.316", "H 0.584 1.383 2.655"], "the reactants' complex": ["O 1.307 -2.908 0.345", "C 2.372 -2.180 -0.293", "Si 1.951 -0.361 -0.370", "O 0.680 -0.132 -1.365", "O 1.640 0.270 1.126", "O 3.280 0.407 -0.913", "Si 3.938 1.770 -1.566", "O 1.235 3.005 1.344", "O -1.131 0.114 1.746", "P -1.821 1.266 0.919", "O -3.339 1.324 1.285", "O -1.294 2.597 1.535", "O -1.564 1.098 -0.548", "O -4.795 -0.524 0.244", "O -1.312 -2.213 0.765", "O -2.745 -1.260 -1.397", "H 1.499 -3.857 0.313", "H 2.538 -2.553 -1.320", "H 3.318 -2.320 0.261", "H -0.126 0.365 -1.067", "H 0.752 0.116 1.513", "H 5.317 1.914 -1.046", "H 3.969 1.642 -3.042", "H 3.132 2.956 -1.187", "H 1.484 3.430 0.508", "H 1.554 2.076 1.264", "H -1.230 -0.851 1.353", "H -3.930 0.582 0.892", "H -0.291 2.788 1.433", "H -4.170 -0.922 -0.411", "H -4.991 -1.230 0.880", "H -0.392 -2.493 0.543", "H -1.769 -2.065 -0.094", "H -2.756 -1.472 -2.342", "H -2.310 -0.380 -1.308"], "saddle 1": ["O -0.036 -1.938 2.031", "C -0.973 -0.932 1.580", "Si -0.244 0.801 1.277", "O -0.589 2.052 2.337", "O 0.675 1.188 -0.104", "O 1.245 0.409 2.189", "Si 1.938 1.126 3.497", "O -1.752 1.134 0.275", "O -0.331 -2.091 -2.058", "P -0.913 -0.781 -2.493", "O 0.150 0.386 -2.498", "O -2.129 -0.308 -1.657", "O -1.377 -0.919 -3.984", "O -2.596 1.146 -5.013", "O 1.150 -2.706 -0.095", "O 3.026 -1.080 0.595", "H 0.697 -1.452 2.456", "H -1.773 -0.823 2.335", "H -1.452 -1.333 0.677", "H -1.430 2.508 2.195", "H 1.632 1.189 0.039", "H 3.190 0.382 3.790", "H 1.067 1.059 4.698", "H 2.291 2.545 3.237", "H -1.841 2.048 -0.038", "H -1.961 0.361 -0.777", "H -3.234 1.518 -4.382", "H 0.382 0.737 -1.572", "H -1.845 -0.109 -4.372", "H -1.975 1.872 -5.191", "H 1.946 -2.075 0.005", "H 2.475 -0.529 1.200", "H 0.622 -2.516 0.768", "H 3.397 -0.461 -0.053", "H 0.566 -2.408 -0.894"], "intermediate 1": ["O -0.018 -1.934 2.039", "C -0.965 -0.936 1.589", "Si -0.253 0.806 1.285", "O -0.568 2.048 2.368", "O 0.666 1.202 -0.099", "O 1.257 0.404 2.180", "Si 1.961 1.120 3.482", "O -1.753 1.139 0.314", "O -0.359 -2.084 -2.035", "P -0.926 -0.775 -2.488", "O 0.127 0.395 -2.474", "O -2.166 -0.302 -1.671", "O -1.381 -0.914 -3.978", "O -2.514 1.155 -5.071", "O 1.152 -2.706 -0.089", "O 3.025 -1.067 0.566", "H 0.717 -1.436 2.446", "H -1.765 -0.836 2.345", "H -1.442 -1.338 0.686", "H -1.408 2.510 2.241", "H 1.623 1.202 0.043", "H 3.218 0.378 3.760", "H 1.106 1.047 4.693", "H 2.311 2.540 3.223", "H -1.846 2.054 0.006", "H -1.998 0.323 -0.817", "H -3.358 1.368 -4.642", "H 0.363 0.744 -1.544", "H -1.825 -0.098 -4.385", "H -1.971 1.952 -4.956", "H 1.948 -2.071 0.001", "H 2.476 -0.519 1.176", "H 0.630 -2.513 0.780", "H 3.374 -0.448 -0.094", "H 0.561 -2.407 -0.879"], "saddle 2": ["O 1.778 -2.246 -0.645", "C 1.290 -1.511 0.500", "Si 1.557 0.369 0.427", "O 2.724 1.159 1.344", "O 2.554 0.201 -1.004", "O 0.493 0.471 1.980", "Si 0.871 1.164 3.438", "O 0.399 1.356 -0.321", "O -1.989 1.794 0.387", "P -2.687 0.433 0.747", "O -1.768 -0.335 1.715", "O -3.123 -0.352 -0.451", "O -4.016 0.843 1.515", "O -0.002 1.094 -3.040", "O -1.704 -0.856 -2.492", "O -0.311 -2.935 -2.132", "H 2.286 -1.597 -1.174", "H 1.771 -1.903 1.414", "H 0.214 -1.722 0.605", "H 3.575 1.270 0.898", "H 2.836 1.002 -1.465", "H 2.011 0.487 4.098", "H 1.145 2.615 3.318", "H -0.335 0.987 4.288", "H 0.402 1.339 -1.303", "H -1.136 -1.712 -2.315", "H -1.000 1.673 0.111", "H -0.689 0.044 1.854", "H -0.801 -3.611 -1.638", "H -3.875 1.294 2.366", "H -0.382 1.843 -3.529", "H -2.250 -0.628 -1.646", "H -1.074 -0.099 -2.699", "H 0.493 -2.718 -1.573", "H 0.745 0.785 -3.579"], "the products' complex": ["O 1.213 -1.975 -0.143", "C 2.479 -1.293 -0.167", "Si 2.387 0.569 0.048", "O 1.772 1.068 1.480", "O 3.953 1.055 -0.042", "O -0.200 -1.658 2.148", "Si 0.326 -1.938 3.695", "O 1.438 1.263 -1.113", "O -0.969 2.130 -0.652", "P -1.763 1.201 0.337", "O -0.937 0.807 1.522", "O -2.326 -0.016 -0.472", "O -3.015 2.012 0.780", "O -4.799 2.584 -0.994", "O 0.981 0.156 -3.457", "O -0.669 -1.388 -1.894", "H 0.779 -1.882 0.739", "H 2.941 -1.512 -1.144", "H 3.154 -1.722 0.596", "H 0.789 1.044 1.576", "H 4.178 1.988 0.093", "H 1.421 -1.006 4.068", "H -0.785 -1.782 4.667", "H 0.825 -3.331 3.715", "H 1.383 0.861 -2.032", "H 0.057 -1.658 -1.255", "H -0.019 1.831 -0.844", "H -0.556 -0.752 1.929", "H -1.666 -0.558 -1.036", "H -3.707 2.230 0.062", "H -4.397 2.976 -1.787", "H 1.696 -0.385 -3.827", "H 0.345 -0.487 -3.061", "H -1.063 -2.211 -2.222", "H -5.244 1.781 -1.312"], "saddle 3": ["O 1.626 -1.729 -1.303", "C 1.156 -1.209 -0.042", "Si 1.420 0.647 0.245", "O 2.808 1.202 0.993", "O 1.972 0.872 -1.420", "O 0.732 0.366 1.973", "Si 1.405 0.795 3.434", "O 0.156 1.775 0.074", "O -2.229 1.632 1.033", "P -2.613 0.115 1.235", "O -1.489 -0.567 2.025", "O -3.009 -0.567 -0.037", "O -3.921 0.162 2.140", "O -0.192 0.966 -3.075", "O -1.913 -0.788 -2.325", "O -0.465 -2.880 -2.482", "H 1.970 -0.965 -1.805", "H 1.669 -1.750 0.771", "H 0.084 -1.447 0.060", "H 3.543 1.451 0.415", "H 2.516 1.645 -1.632", "H 2.651 0.041 3.699", "H 1.662 2.251 3.510", "H 0.395 0.430 4.458", "H 0.119 2.204 -0.794", "H -1.390 -1.677 -2.355", "H -1.285 1.753 0.671", "H -0.388 -0.104 2.009", "H -0.745 -3.618 -1.920", "H -3.787 0.524 3.033", "H 0.043 0.795 -4.000", "H -2.291 -0.649 -1.382", "H -1.240 -0.053 -2.573", "H 0.374 -2.526 -2.071", "H 0.656 0.903 -2.562"], "intermediate 2": ["O 1.930 -1.780 -1.187", "C 1.465 -0.877 -0.161", "Si 1.774 0.950 -0.524", "O 2.879 1.842 0.349", "O 2.696 0.645 -1.933", "O 0.694 1.235 1.201", "Si 1.237 1.966 2.610", "O 0.527 1.842 -1.226", "O -2.017 2.073 -0.630", "P -2.637 0.810 0.103", "O -1.700 0.370 1.210", "O -3.057 -0.253 -0.875", "O -3.995 1.395 0.712", "O -2.150 -2.601 -0.691", "O -1.330 -2.256 1.730", "O -0.201 -2.939 -2.314", "H 2.449 -1.251 -1.821", "H 1.942 -1.142 0.799", "H 0.385 -1.041 -0.027", "H 3.760 1.919 -0.043", "H 3.099 1.381 -2.414", "H 2.412 1.250 3.149", "H 1.538 3.395 2.388", "H 0.108 1.846 3.565", "H 0.599 1.906 -2.191", "H -0.379 -2.505 -3.163", "H -1.036 1.991 -0.845", "H -0.268 0.884 1.207", "H -1.364 -2.722 -1.347", "H -3.865 2.077 1.393", "H -1.773 -2.595 0.259", "H -0.378 -2.403 1.843", "H -1.434 -1.272 1.639", "H 0.620 -2.501 -1.955", "H -2.531 -1.641 -0.811"], "saddle 4": ["O 0.847 -2.069 -1.685", "C 0.679 -1.608 -0.328", "Si 1.696 -0.083 0.092", "O 3.037 -0.285 1.030", "O 2.293 0.218 -1.467", "O 0.716 -0.571 2.151", "Si 1.405 -0.101 3.589", "O 0.889 1.351 0.391", "O -1.409 1.940 1.535", "P -2.462 0.750 1.408", "O -1.862 -0.514 1.965", "O -3.041 0.683 0.019", "O -3.666 1.267 2.330", "O 0.245 1.565 -2.826", "O -1.607 -2.032 -2.748", "O -2.029 0.442 -2.264", "H 1.458 -1.464 -2.143", "H 0.960 -2.424 0.357", "H -0.389 -1.401 -0.155", "H 3.899 -0.106 0.625", "H 3.118 0.708 -1.598", "H 2.478 -1.051 3.959", "H 1.964 1.268 3.494", "H 0.345 -0.121 4.628", "H 1.005 2.028 -0.294", "H -1.133 0.899 -2.416", "H -0.517 1.715 1.140", "H -0.296 -0.571 2.102", "H -2.370 0.554 -1.287", "H -3.463 1.270 3.281", "H 0.349 1.580 -3.790", "H -1.602 -2.226 -3.698", "H -0.662 -2.123 -2.447", "H -1.897 -0.558 -2.467", "H 1.024 1.071 -2.482"]}, "notes_on_the_results": {"doubts": ["For saddle 1: a further imaginary mode of 160i cm⁻¹ remained, though it was pushed along that mode and relaxed again."]}, "run_times": ["search by a learned potential (OrbMol-v2) plus a model of solvation (35 atoms): 1,159 s on 32 vCPUs (AMD EPYC).", "convergence of saddles, with the descents to their ends, by B3LYP-D4 in C-PCM water, in PySCF, 10 runs (35 atoms): 561 to 2,428 s each on 16 vCPUs (AMD EPYC, Intel Xeon).", "relaxation of the lowest candidates by B3LYP-D4 in C-PCM water, in PySCF, 6 runs (35 atoms): 115 to 972 s each on 16 vCPUs (AMD EPYC, Intel Xeon).", "vibrations by B3LYP-D4 in C-PCM water, in PySCF, 9 runs (35 atoms): 1,159 to 2,805 s each on 32 vCPUs (AMD EPYC, Intel Xeon).", "def2-TZVPD single points in PySCF, in four functionals in SMD water, and in ωB97M-V also in C-PCM and a vacuum, 13 runs (35 atoms): 939 to 2,029 s each on 8 vCPUs (AMD EPYC, Intel Xeon).", "search by a learned potential (OrbMol-v2) plus a model of solvation, 3 runs (12 to 20 atoms): 67 to 636 s each on 16 vCPUs (AMD EPYC, Intel Xeon).", "relaxation of the lowest candidates by B3LYP-D4 in C-PCM water, in PySCF, 4 runs (3 to 15 atoms): 17 to 210 s each on 4 vCPUs (AMD EPYC, Intel Xeon).", "vibrations by B3LYP-D4 in C-PCM water, in PySCF, 2 runs (15 to 20 atoms): 255 to 343 s each on 16 vCPUs (AMD EPYC).", "relaxation of the lowest candidates by B3LYP-D4 in C-PCM water, in PySCF (20 atoms): 182 s on 8 vCPUs (AMD EPYC).", "search by a learned potential (OrbMol-v2) plus a model of solvation, 2 runs (3 to 6 atoms): 10 to 18 s each on 4 vCPUs (AMD EPYC).", "vibrations by B3LYP-D4 in C-PCM water, in PySCF, 3 runs (3 to 12 atoms): 7 to 205 s each on 4 vCPUs (AMD EPYC).", "def2-TZVPD single points in PySCF, in four functionals in SMD water, and in ωB97M-V also in C-PCM and a vacuum, 5 runs (3 to 20 atoms): 18 to 464 s each on 4 vCPUs (AMD EPYC, Intel Xeon)."]}